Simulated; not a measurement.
{"formula": "KHg2MnCl8", "space_group": "P-1", "property": "relaxed structure and formation energy", "method": {"name": "r²SCAN+U+rVV10 (U = 1.7 eV on Mn)", "program": "dft", "known_error": "On oxides and halides with a U in our tests, it missed measured formation enthalpies by 0.03 eV per atom and volumes by 2% on average. Its competing phases and elements may have used any of our builds. Put on one zero, their energies agreed within 0.13 meV per atom in nine of ten, but about one magnetic run in fifty ended in another state."}, "notes": ["A learned potential took the relaxation's first steps, and DFT finished it. No distortion of lower symmetry was looked for, except any that an order of spins or orbitals brings, so the crystal may be unstable against one.", "The values with spin–orbit coupling rest on a further run, with no atom moved and the spins started along c. All the others leave it out.", "The hull is built from a list of measured and predicted phases of these elements, in the same method. Most of those were relaxed by a learned potential and then loosely by DFT, which in a few left the potential's cell as it was.", "The energies of the metals with a U, and of O₂, F₂ and Cl₂, each have a shift that is fitted to measured formation enthalpies.", "A label such as Cl1 counts that element's sites, in the structure's order.", "The formation energy is relative to bcc K, solid Hg, Mn's fitted energy and Cl₂'s fitted energy.", "Our list of phases has no other structure of this formula, so none was compared.", "Its gap is called direct or indirect in the zone of the magnetic cell, which is twice as large as the crystal's primitive cell and folds its bands.", "In our tests on five chlorides and bromides, the gap in r²SCAN with a U was up to 1.5 eV too narrow.", "r²SCAN+U+rVV10 can choose the wrong magnetic order, or give one to a crystal that really has none."], "caution": "Some of these results are doubtful; see the notes after them.", "values": {"formation_energy_eV_per_atom": -1.158, "energy_above_hull_meV_per_atom": 45, "band_gap_eV": 1.22, "gap_is_direct": false, "least_direct_gap_eV": 1.28, "density_g_per_cm3": 4.24, "volume_Å3_per_atom": 25.43, "magnetic_order": "antiferromagnetic", "kind_of_order_is_decided_in_this_method": true, "net_moment_μB_per_formula_unit": 0.0, "formation_energy_with_spin_orbit_eV_per_atom": -1.155, "band_gap_with_spin_orbit_eV": 1.21, "dimensions_of_bonding": 3, "is_polar": false, "nearest_neighbours_Å": {"Mn–Cl": 2.26, "Hg–Cl": 2.49, "K–Cl": 3.14}, "neighbours": {"K": "8 Cl at 3.14 to 3.73 Å [2 more Cl at 3.94 Å]", "Hg": "5 Cl at 2.49 to 2.90 Å [distorted HgCl₅ square pyramid]", "Mn": "6 Cl (2 at 2.26, 2 at 2.34 and 2 at 2.65 Å) [MnCl₆ octahedron, uneven bonds]", "Cl1": "1 Hg at 2.49 Å, 1 Mn at 2.65 Å (Hg–Cl–Mn 108°) and 2 K at 3.41 and 3.73 Å", "Cl2": "1 Mn at 2.34 Å, 1 Hg at 2.55 Å (Mn–Cl–Hg 98°) and 1 K at 3.23 Å", "Cl3": "1 Mn at 2.26 Å and 1 Hg at 2.90 Å (Mn–Cl–Hg 91°)", "Cl4": "2 Hg at 2.54 and 2.75 Å (96° apart) and 1 K at 3.14 Å"}, "shortest_distances_of_other_pairs_Å": {"Hg–Mn": 3.7, "Hg–Hg": 3.93}, "lowest_mixture_of_other_formulas": [{"formula": "HgCl2", "space_group": "Pnma", "share_of_atoms": 0.5, "formation_energy_eV_per_atom": -0.77, "structure_is_from": "the Materials Project"}, {"formula": "K2MnCl6", "space_group": "Fm-3m", "share_of_atoms": 0.375, "formation_energy_eV_per_atom": -1.639, "structure_is_from": "the Materials Project"}, {"formula": "MnCl2", "space_group": "R-3m", "share_of_atoms": 0.125, "formation_energy_eV_per_atom": -1.635, "structure_is_from": "the Materials Project"}], "energy_above_that_mixture_meV_per_atom": 45}, "structure": {"cell": {"a": 6.326, "b": 6.145, "c": 8.748, "alpha": 112.15, "beta": 92.32, "gamma": 102.2}, "sites": [["K", "1a", 0, 0, 0], ["Hg", "2i", 0.4733, 0.7227, 0.225], ["Mn", "1b", 0, 0, 0.5], ["Cl", "2i", 0.0719, 0.6658, 0.224], ["Cl", "2i", 0.2232, 0.8884, 0.6623], ["Cl", "2i", 0.2925, 0.2682, 0.4801], ["Cl", "2i", 0.4929, 0.284, 0.089]], "relaxed_in": "r²SCAN+U+rVV10 (U = 1.7 eV on Mn)", "before_relaxation": {"source": "a calculated one from the Alexandria database", "space_group": "P-1", "cell": {"a": 6.531, "b": 7.174, "c": 8.838, "alpha": 110.75, "beta": 94.86, "gamma": 98.49}, "sites": [["K", "1a", 0, 0, 0], ["Hg", "2i", 0.4902, 0.706, 0.2098], ["Mn", "1b", 0, 0, 0.5], ["Cl", "2i", 0.1201, 0.7611, 0.2264], ["Cl", "2i", 0.1955, 0.8824, 0.6552], ["Cl", "2i", 0.2777, 0.2662, 0.5346], ["Cl", "2i", 0.4458, 0.2879, 0.0691]]}}, "notes_on_the_results": {"notes": ["The crystal's relaxation moved far from the starting structure.", "Through its 5 Cl, Hg shares edges with 1 Hg and 1 Mn, and a corner with 1 Mn. Through its 6 Cl, Mn shares edges with 2 Hg, and corners with 2 Hg. That count leaves out K.", "Occupations of the d shells' natural orbitals, out of 1 for each spin, with U = 1.7 eV on Mn: Mn, majority 1.00 × 2, 0.99 × 2, 0.62 and minority 0.26, 0.14, 0.07, 0.06, 0.04.", "The electrons with a U may settle in several states, and this is the lowest that a search found in this cell."]}, "run_times": {"relaxation_and_ground_state": ["The learned potential PET-OMat, first guess at the structure, which DFT may not use (12 atoms): 5 s on 4 vCPUs (AMD EPYC).", "r²SCAN+U+rVV10 single point, 25 runs (spin-polarised): from 7 s (12 atoms, 30 k-points) to 30 s (24 atoms, 24 k-points, light settings) on 16 vCPUs, summing to 6.0 min.", "r²SCAN+U+rVV10 search for the lowest filling of the orbitals, 2 runs (spin-polarised, light settings): 29 s (12 atoms, 8 k-points) and 57 s (24 atoms, 6 k-points) on 4 vCPUs (Intel Xeon).", "r²SCAN+U+rVV10 relaxation, 2 runs (12 atoms, spin-polarised): 15 s (75 k-points, 2 steps) and 27 s (30 k-points, 16 steps) on 16 vCPUs (Intel Xeon).", "r²SCAN+U+rVV10 single point with band energies, 4 runs (24 atoms, spin-polarised): from 13 s (12 k-points, bands at 14 k-points) to 1.7 min (72 k-points, bands at 81 k-points) on 16 vCPUs (Intel Xeon), summing to 3.7 min.", "r²SCAN+U+rVV10+SOC single point with band energies (24 atoms, 12 k-points, bands at 14 k-points): 54 s on 16 vCPUs (Intel Xeon).", "Together these used 3.1 vCPU-hours."]}}